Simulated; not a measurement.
{"material": "amorphous SiO₂/largely crystalline HfO₂ with an oxide layer of 75% Gd and 25% V", "family": "dipole layers between amorphous silica and largely crystalline hafnia", "design": {"dopant": "V", "codopant": "Gd", "share": 75}, "added_cations_1e14_per_cm2": {"Gd": 5.44, "V": 1.81}, "method": "Learned potentials made this structure. NEP89 quenched the two films, and PET-MAD relaxed them, and then, with every mass set to 25 u, melted the middle of the stack at 5000 K, held it at 3200 K for 4.5 ps, cooled it to 1400 K in 9 ps and then to 100 K, and relaxed it. r²SCAN in VASP at 420 eV (PAW, Γ point, dipole correction) then relaxed it for up to 12 steps, towards 0.12 eV/Å. Atoms tagged 0 stayed where the potentials put them, and those tagged 2 moved as one body. A threshold shift is the vacuum step of a blank, which is the same stack with a layer of HfO₂, less this stack's. The learned potential is poor for open 4f shells, so it melted Y in place of Gd, and only the DFT relaxation tells the two apart. There Gd is trivalent, with its 4f electrons held in the core, so their levels are left out of the gap. Our DFT code has no PAW file of Eu, Gd or Yb with 4f in the core, so VASP calculated these cells. The undoped ones are our DFT code's.", "check_against_measurements": "This method missed its check: for six elements, differences between mean shifts were 0.32 V off, where 0.25 was allowed and predicting no change gives 0.44. That supports a large change's direction, and not its size. The other quantities are unchecked. Measured with Gd alone, in other stacks: about −0.35 V from a cap of unknown dose, though +0.11 V without the gate's silicon overlayer (Caraveo-Frescas et al., Applied Physics Letters, 2012). No measured shift was compared for V.", "limits": "There is no silicon channel, gate metal or fixed charge, and the layer was put at the interface by hand. The potentials have no explicit long-range electrostatics. PET-MAD's energies favour large dipoles more than r²SCAN's do, so it probably exaggerates differences between layers. The slab's free faces can set its gap. The melt's height is fixed by an assumed volume for each oxide, which the added thickness mostly repeats.", "note": "This is one small glass. Its step scatters from glass to glass by 0.6 to 1.2 V, depending on the layer, so only the mean of many is a prediction. A state's shares are of its weight inside VASP's PAW spheres, and another division would give other shares.", "zero_of_the_shifts": "The blank only adds HfO₂ to HfO₂, which should shift nothing, yet its vacuum step lies 0.26 ± 0.05 V from that of the stack with no layer, for an unknown cause. So the zero of these shifts is unsure by about that much, and those from the blank were mostly more negative than the measured ones.", "threshold_shift_of_all_cells_V": {"mean": -0.349, "standard_error": 0.066, "cells": 128, "mean_from_the_stack_with_no_layer": -0.084}, "r2SCAN": {"vacuum_step_hafnia_less_silica_eV": -1.504, "slab_gap_eV": 3.18, "highest_filled_state_shares": {"O": 0.95, "Si": 0.0, "Hf": 0.05, "Gd": 0.0, "V": 0.0}, "lowest_empty_state_shares": {"O": 0.18, "Si": 0.0, "Hf": 0.03, "Gd": 0.02, "V": 0.76}, "threshold_shift_V": 0.228, "largest_force_left_eV_per_angstrom": 0.425, "dopants": {"Gd": {"effective_coordination_number": 5.26, "oxygen_bond_angstrom": 2.276, "share_of_its_oxygens_on_Si": 0.58, "share_of_its_oxygens_on_Hf": 0.33}, "V": {"effective_coordination_number": 3.88, "oxygen_bond_angstrom": 1.721, "share_of_its_oxygens_on_Si": 0.12, "share_of_its_oxygens_on_Hf": 0.38}}, "Si_O_Si_bridges": 40, "oxygens_on_one_Si": 16, "O_O_bonds": 0}, "structure_from_the_learned_potentials": {"cell_angstrom": [10.5, 10.5, 30.0], "elements": "O O O O O O Si O Si Si Si O O O O O Si Si Si O O O O O O Si Si Si O O O Si O O O O Si O O O O Si O O O O Si Si O O Si Si O O Si O O O O O Si Si Si Si O O O Si O O O Si O O Hf O O Hf Hf Hf O O O Hf O O O O Hf O O O Hf O O Hf O O O O Hf O Hf O O Hf O O O O O O Hf Hf Hf O Hf Hf O O O Hf Hf O Hf O O O Hf O Hf O O O O O O O O Hf Hf O O Hf O O Gd O Gd O V O Gd Gd O O O O O O O Gd V Gd O O", "tags": "0100011001001011101011011001110111101000011011110111000011000001101010102222111211211221221221212221112212222111221111111222111212112121212222111111111111111111111111", "positions_angstrom": [[2.609, 7.785, 8.514], [6.6, 7.292, 12.258], [5.663, 5.964, 8.731], [4.306, 8.141, 6.566], [8.296, 1.01, 6.403], [0.268, 10.053, 14.067], [6.478, 1.193, 12.133], [8.242, 5.737, 7.726], [5.286, 4.387, 8.665], [8.475, 3.453, 11.442], [10.488, 8.053, 6.68], [6.395, 3.799, 7.656], [2.494, 8.5, 16.166], [2.153, 3.563, 5.946], [5.344, 3.757, 10.13], [1.418, 9.944, 9.346], [2.115, 4.45, 11.748], [8.825, 5.439, 6.24], [1.308, 8.333, 9.274], [3.838, 4.085, 8.003], [4.266, 1.401, 9.816], [2.842, 5.907, 11.81], [0.274, 1.742, 6.236], [5.149, 2.117, 12.198], [8.202, 8.761, 13.872], [6.728, 1.001, 6.733], [0.624, 3.317, 6.48], [6.807, 7.894, 13.771], [7.777, 6.913, 9.984], [10.061, 0.007, 11.136], [6.477, 1.127, 8.361], [5.497, 0.401, 9.459], [1.472, 4.033, 13.165], [6.208, 0.081, 10.925], [3.053, 3.251, 11.287], [6.797, 8.0, 7.75], [0.305, 3.458, 9.608], [1.538, 8.068, 6.162], [9.853, 0.628, 8.43], [2.889, 5.972, 6.491], [6.051, 10.086, 6.309], [2.143, 7.339, 12.148], [0.881, 1.993, 10.028], [4.785, 4.361, 5.586], [0.373, 9.789, 17.357], [1.005, 4.584, 10.548], [1.669, 8.79, 17.476], [0.257, 0.506, 9.779], [9.567, 6.902, 5.942], [9.224, 3.522, 9.991], [7.401, 1.312, 15.119], [7.712, 6.372, 11.505], [9.976, 4.324, 5.91], [4.895, 9.647, 8.631], [7.15, 6.618, 8.543], [6.222, 2.207, 5.749], [3.09, 8.521, 12.606], [1.202, 7.81, 10.82], [7.487, 4.775, 5.477], [0.604, 3.731, 8.034], [3.409, 4.463, 6.469], [5.507, 8.925, 7.312], [6.265, 3.812, 6.035], [4.432, 2.634, 10.852], [0.97, 7.136, 13.261], [0.049, 7.833, 8.332], [7.67, 2.07, 11.512], [2.859, 7.511, 6.931], [7.499, 4.758, 11.573], [9.984, 9.557, 6.331], [6.727, 0.767, 13.682], [9.77, 0.587, 6.823], [8.836, 3.625, 22.509], [1.843, 8.876, 22.516], [7.086, 10.289, 22.994], [3.586, 1.23, 24.523], [7.036, 4.752, 20.821], [3.675, 0.74, 18.969], [1.819, 3.286, 20.353], [5.338, 2.377, 24.097], [3.054, 1.159, 14.257], [1.671, 4.704, 18.905], [3.592, 8.921, 24.474], [10.465, 0.744, 19.07], [3.508, 7.483, 20.56], [1.839, 6.154, 22.706], [7.089, 6.48, 24.518], [8.825, 7.128, 18.953], [7.088, 5.039, 22.993], [1.839, 3.626, 22.512], [1.264, 2.312, 15.751], [5.341, 3.623, 22.51], [3.587, 10.289, 22.998], [7.075, 7.491, 20.706], [8.838, 8.874, 22.512], [7.087, 6.035, 19.201], [0.089, 6.48, 24.521], [5.336, 0.902, 22.709], [7.088, 1.231, 24.519], [7.034, 2.174, 20.477], [5.687, 3.537, 16.984], [8.89, 4.676, 18.948], [8.837, 2.377, 24.094], [3.589, 3.672, 24.468], [3.595, 4.694, 20.84], [1.84, 7.625, 24.098], [1.838, 0.904, 22.708], [0.087, 1.232, 24.521], [3.59, 6.478, 24.519], [5.523, 2.067, 18.378], [7.159, 6.425, 14.539], [0.076, 4.726, 20.905], [0.088, 10.29, 22.997], [3.588, 5.039, 22.993], [8.81, 8.576, 20.405], [8.614, 7.619, 16.428], [5.342, 3.364, 20.422], [0.004, 5.944, 19.291], [1.45, 7.391, 18.406], [8.848, 1.902, 18.727], [0.036, 2.213, 20.604], [5.339, 7.626, 24.094], [1.838, 2.376, 24.096], [0.087, 8.922, 24.472], [5.332, 8.606, 20.367], [3.56, 10.052, 20.852], [5.376, 10.035, 18.904], [8.838, 0.901, 22.706], [1.881, 8.609, 20.48], [5.336, 8.874, 22.51], [7.132, 0.662, 19.017], [7.097, 10.023, 20.814], [5.339, 6.151, 22.704], [5.313, 4.592, 18.799], [7.086, 8.922, 24.469], [7.344, 0.278, 16.389], [7.088, 3.673, 24.471], [5.432, 7.199, 18.841], [0.085, 3.673, 24.468], [0.088, 5.041, 22.994], [8.839, 7.626, 24.098], [8.839, 6.153, 22.707], [0.169, 10.012, 20.698], [8.82, 3.29, 20.373], [1.768, 1.691, 18.904], [0.16, 7.444, 20.681], [3.544, 5.986, 19.022], [9.43, 5.21, 15.581], [10.245, 5.326, 13.558], [9.002, 1.386, 14.84], [2.903, 1.994, 15.729], [3.924, 3.452, 16.145], [9.256, 9.71, 15.722], [0.335, 1.732, 13.738], [3.693, 2.213, 20.387], [6.726, 2.712, 15.559], [6.95, 5.31, 17.088], [9.143, 6.658, 12.188], [9.502, 3.408, 12.691], [5.521, 8.568, 14.402], [3.425, 0.836, 16.879], [9.991, 8.786, 12.474], [8.072, 6.134, 15.963], [3.55, 9.381, 14.478], [8.735, 9.892, 18.873], [2.452, 9.569, 18.712]]}, "structure_after_r2SCAN": {"cell_angstrom": [10.5, 10.5, 30.0], "elements": "O O O O O O Si O Si Si Si O O O O O Si Si Si O O O O O O Si Si Si O O O Si O O O O Si O O O O Si O O O O Si Si O O Si Si O O Si O O O O O Si Si Si Si O O O Si O O O Si O O Hf O O Hf Hf Hf O O O Hf O O O O Hf O O O Hf O O Hf O O O O Hf O Hf O O Hf O O O O O O Hf Hf Hf O Hf Hf O O O Hf Hf O Hf O O O Hf O Hf O O O O O O O O Hf Hf O O Hf O O Gd O Gd O V O Gd Gd O O O O O O O Gd V Gd O O", "tags": "0100011001001011101011011001110111101000011011110111000011000001101010102222111211211221221221212221112212222111221111111222111212112121212222111111111111111111111111", "positions_angstrom": [[2.609, 7.785, 8.514], [6.491, 7.275, 12.061], [5.663, 5.964, 8.731], [4.306, 8.141, 6.566], [8.296, 1.01, 6.403], [0.098, 9.96, 13.961], [6.379, 1.19, 12.073], [8.242, 5.737, 7.726], [5.286, 4.387, 8.665], [8.397, 3.45, 11.36], [10.488, 8.053, 6.68], [6.395, 3.799, 7.656], [2.343, 8.35, 15.783], [2.153, 3.563, 5.946], [5.33, 3.725, 10.11], [1.397, 9.943, 9.386], [2.071, 4.479, 11.706], [8.825, 5.439, 6.24], [1.304, 8.332, 9.26], [3.838, 4.085, 8.003], [4.209, 1.4, 9.761], [2.832, 5.919, 11.768], [0.274, 1.742, 6.236], [5.053, 2.113, 12.146], [8.067, 8.739, 13.664], [6.728, 1.001, 6.733], [0.624, 3.317, 6.48], [6.683, 7.863, 13.575], [7.847, 6.933, 9.944], [10.104, 0.142, 11.2], [6.477, 1.127, 8.361], [5.46, 0.417, 9.426], [1.458, 4.042, 13.124], [6.146, 0.073, 10.886], [2.993, 3.3, 11.179], [6.797, 8.0, 7.75], [0.266, 3.48, 9.59], [1.538, 8.068, 6.162], [9.853, 0.628, 8.43], [2.889, 5.972, 6.491], [6.051, 10.086, 6.309], [2.108, 7.336, 12.095], [0.882, 2.03, 10.021], [4.785, 4.361, 5.586], [0.229, 9.647, 17.045], [0.929, 4.618, 10.535], [1.511, 8.632, 17.088], [0.262, 0.547, 9.778], [9.567, 6.902, 5.942], [9.174, 3.473, 9.922], [7.266, 1.392, 14.957], [7.659, 6.333, 11.433], [9.976, 4.324, 5.91], [4.895, 9.647, 8.631], [7.15, 6.618, 8.543], [6.222, 2.207, 5.749], [3.022, 8.559, 12.492], [1.147, 7.768, 10.773], [7.487, 4.775, 5.477], [0.604, 3.731, 8.034], [3.409, 4.463, 6.469], [5.507, 8.925, 7.312], [6.265, 3.812, 6.035], [4.357, 2.64, 10.794], [0.925, 7.107, 13.188], [0.049, 7.833, 8.332], [7.594, 2.063, 11.498], [2.859, 7.511, 6.931], [7.398, 4.734, 11.419], [9.984, 9.557, 6.331], [6.559, 0.721, 13.611], [9.77, 0.587, 6.823], [8.606, 3.444, 22.057], [1.614, 8.695, 22.064], [6.857, 10.109, 22.542], [3.357, 1.049, 24.071], [6.805, 4.578, 20.429], [3.463, 0.611, 18.534], [1.601, 3.138, 19.919], [5.108, 2.196, 23.645], [2.687, 1.262, 13.855], [1.408, 4.524, 18.466], [3.362, 8.74, 24.022], [10.254, 0.624, 18.702], [3.276, 7.338, 20.143], [1.61, 5.973, 22.254], [6.86, 6.3, 24.066], [8.586, 6.974, 18.538], [6.858, 4.858, 22.541], [1.609, 3.445, 22.06], [1.001, 2.342, 15.505], [5.112, 3.442, 22.058], [3.358, 10.108, 22.546], [6.856, 7.357, 20.31], [8.608, 8.693, 22.06], [6.844, 5.91, 18.875], [-0.14, 6.299, 24.068], [5.107, 0.721, 22.256], [6.859, 1.05, 24.067], [6.803, 2.031, 20.0], [5.46, 3.511, 16.646], [8.621, 4.54, 18.562], [8.608, 2.196, 23.642], [3.36, 3.491, 24.016], [3.338, 4.526, 20.399], [1.611, 7.444, 23.646], [1.609, 0.723, 22.256], [-0.142, 1.051, 24.069], [3.36, 6.298, 24.067], [5.25, 1.986, 17.958], [7.053, 6.347, 14.27], [-0.155, 4.574, 20.46], [-0.141, 10.11, 22.545], [3.359, 4.858, 22.54], [8.586, 8.44, 19.955], [7.906, 7.868, 16.258], [5.113, 3.193, 20.004], [-0.239, 5.774, 18.845], [1.239, 7.232, 17.98], [8.662, 1.78, 18.322], [-0.177, 2.071, 20.19], [5.11, 7.445, 23.642], [1.609, 2.196, 23.644], [-0.142, 8.741, 24.02], [5.11, 8.493, 19.928], [3.353, 9.906, 20.423], [5.16, 9.936, 18.473], [8.609, 0.72, 22.254], [1.661, 8.451, 20.049], [5.107, 8.693, 22.057], [6.92, 0.548, 18.506], [6.888, 9.856, 20.352], [5.11, 5.97, 22.252], [5.114, 4.486, 18.452], [6.856, 8.742, 24.017], [7.106, 0.433, 16.282], [6.859, 3.493, 24.018], [5.217, 7.095, 18.455], [-0.144, 3.492, 24.015], [-0.142, 4.86, 22.542], [8.609, 7.445, 23.645], [8.61, 5.972, 22.254], [-0.056, 9.85, 20.281], [8.588, 3.135, 19.945], [1.559, 1.53, 18.485], [-0.057, 7.29, 20.205], [3.294, 5.86, 18.559], [9.388, 5.616, 15.692], [10.213, 5.296, 13.639], [8.852, 1.361, 14.658], [2.636, 2.045, 15.377], [3.691, 3.467, 15.836], [9.024, 9.705, 15.552], [0.206, 1.584, 13.375], [3.465, 2.058, 19.964], [6.623, 2.834, 15.25], [6.672, 5.279, 16.778], [9.053, 6.554, 12.204], [9.423, 3.446, 12.608], [5.426, 8.541, 14.248], [3.216, 0.748, 16.398], [9.912, 8.703, 12.346], [7.808, 6.272, 15.825], [3.511, 9.5, 14.348], [8.538, 9.773, 18.421], [2.337, 9.388, 18.3]]}, "run_times": ["melt and quench of 2 cells with the learned potential PET-MAD, 64 runs (166 atoms): 2,123 to 7,068 s each on 4 vCPUs (AMD EPYC, Intel Xeon).", "r²SCAN relaxation in VASP, 128 runs (166 atoms): 1,186 to 7,533 s each on 16 vCPUs (AMD EPYC, Intel Xeon).", "HSE06 single point in VASP, 4 runs (166 atoms): 1,596 to 2,105 s each on 16 vCPUs (AMD EPYC)."]}